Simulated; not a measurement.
{"material": "amorphous SiO₂/largely crystalline HfO₂ with an oxide layer of 50% C and 50% Ca", "family": "dipole layers between amorphous silica and largely crystalline hafnia", "design": {"dopant": "C", "codopant": "Ca", "share": 50}, "added_cations_1e14_per_cm2": {"C": 3.63, "Ca": 3.63}, "method": "Learned potentials made this structure. NEP89 quenched the two films, and PET-MAD relaxed them, and then, with every mass set to 25 u, melted the middle of the stack at 5000 K, held it at 3200 K for 4.5 ps, cooled it to 1400 K in 9 ps and then to 100 K, and relaxed it. r²SCAN at 500 eV (PAW, Γ point, dipole correction) then relaxed it for up to 12 steps, towards 0.12 eV/Å. Atoms tagged 0 stayed where the potentials put them, and those tagged 2 moved as one body. The undoped stacks' and crystalline oxides' values were calculated beforehand in the DFT code, with the same PAW files. A threshold shift is the vacuum step of a blank, which is the same stack with a layer of HfO₂, less this stack's. In trials with C alone, no chain of bonds joined the silica to the hafnia in 12 of 16 cells. The shift of such a cell is that of two separate faces with the oxide between them, and not of a bonded gate stack. About half of the carbon was free CO₂.", "check_against_measurements": "This method missed its check: for six elements, differences between mean shifts were 0.32 V off, where 0.25 was allowed and predicting no change gives 0.44. That supports a large change's direction, and not its size. The other quantities are unchecked. No measured shift was compared for C. No measured shift was compared for Ca.", "limits": "There is no silicon channel, gate metal or fixed charge, and the layer was put at the interface by hand. The potentials have no explicit long-range electrostatics. PET-MAD's energies favour large dipoles more than r²SCAN's do, so it probably exaggerates differences between layers. The slab's free faces can set its gap. The melt's height is fixed by an assumed volume for each oxide, which the added thickness mostly repeats.", "note": "This is one small glass. Its step scatters from glass to glass by 0.6 to 1.2 V, depending on the layer, so only the mean of many is a prediction. A state's shares are as the DFT code divides it among the atoms, and another division would give other shares.", "zero_of_the_shifts": "The blank only adds HfO₂ to HfO₂, which should shift nothing, yet its vacuum step lies 0.26 ± 0.05 V from that of the stack with no layer, for an unknown cause. So the zero of these shifts is unsure by about that much, and those from the blank were mostly more negative than the measured ones.", "threshold_shift_of_all_cells_V": {"mean": -0.777, "standard_error": 0.092, "cells": 124, "mean_from_the_stack_with_no_layer": -0.517}, "r2SCAN": {"vacuum_step_hafnia_less_silica_eV": 0.177, "slab_gap_eV": 3.688, "highest_filled_state_shares": {"O": 0.94, "Si": 0.0, "Hf": 0.06, "C": 0.0, "Ca": 0.0}, "lowest_empty_state_shares": {"O": 0.68, "Si": 0.3, "Hf": 0.0, "C": 0.0, "Ca": 0.02}, "threshold_shift_V": -1.697, "largest_force_left_eV_per_angstrom": 3.018, "dopants": {"C": {"effective_coordination_number": 2.83, "oxygen_bond_angstrom": 1.286, "share_of_its_oxygens_on_Si": 0.25, "share_of_its_oxygens_on_Hf": 0.33}, "Ca": {"effective_coordination_number": 4.46, "oxygen_bond_angstrom": 2.328, "share_of_its_oxygens_on_Si": 0.16, "share_of_its_oxygens_on_Hf": 0.74}}, "Si_O_Si_bridges": 45, "oxygens_on_one_Si": 6, "O_O_bonds": 0}, "structure_from_the_learned_potentials": {"cell_angstrom": [10.5, 10.5, 30.0], "elements": "O Si O Si O O O Si O O Si Si O O Si Si O Si O Si O O O O O O Si O O Si Si O Si O O O O O O O O O Si O Si Si Si Si O O O O O O O O Si Si O O O O Si Si O O Si O O O O Si O O Hf O Hf O O O O O O O Hf Hf O Hf O O O O O O O O O O O Hf O Hf O O O Hf Hf O Hf O Hf O O O O Hf O O O O O Hf Hf Hf O Hf O Hf O O O O O Hf Hf O Hf Hf Hf O Hf O Hf O C O C O O O O Ca Ca C O Ca O O O O C O Ca O", "tags": "10011010111001110001011000111001110010000001100101111000100010110011111012112111111111122212211122222221211122212221212122211111222121122221112211111111111111111111", "positions_angstrom": [[6.151, 1.348, 12.449], [8.084, 5.656, 6.816], [2.458, 1.23, 8.012], [0.94, 1.686, 11.972], [4.09, 6.155, 10.148], [4.621, 7.228, 5.721], [2.584, 3.238, 10.018], [8.967, 0.831, 7.4], [3.944, 7.519, 12.343], [5.998, 8.022, 10.774], [3.151, 3.519, 11.508], [7.81, 8.662, 7.018], [7.625, 8.585, 8.651], [9.412, 4.207, 10.083], [3.13, 6.455, 11.429], [6.609, 9.172, 9.773], [8.011, 5.58, 8.444], [2.859, 3.557, 5.983], [8.404, 7.239, 6.489], [6.693, 7.296, 14.984], [5.014, 1.647, 7.459], [8.479, 6.475, 10.95], [0.604, 0.582, 13.069], [6.356, 9.006, 6.386], [0.539, 3.223, 8.181], [4.599, 8.04, 8.184], [6.126, 2.618, 11.43], [10.18, 2.693, 12.004], [6.208, 6.966, 13.441], [5.016, 5.669, 6.135], [3.93, 6.607, 8.611], [7.355, 10.162, 10.829], [1.233, 7.397, 9.422], [2.778, 5.0, 12.054], [9.648, 1.973, 6.452], [4.716, 5.544, 7.713], [1.098, 0.978, 10.5], [10.43, 6.488, 9.168], [6.643, 5.344, 6.051], [5.637, 10.237, 8.974], [2.336, 6.854, 8.368], [2.965, 3.714, 7.594], [6.07, 1.26, 8.606], [7.519, 3.381, 11.726], [5.514, 7.931, 12.344], [10.417, 3.417, 6.662], [4.815, 8.59, 6.655], [9.982, 9.884, 12.842], [9.85, 0.458, 8.695], [9.941, 9.653, 11.199], [8.431, 10.474, 13.163], [2.398, 2.33, 12.358], [1.756, 7.143, 10.942], [3.967, 4.629, 5.388], [7.546, 1.38, 7.958], [0.984, 8.976, 9.26], [7.029, 10.468, 12.382], [3.644, 0.997, 6.87], [3.87, 9.921, 6.44], [9.304, 4.615, 6.431], [4.748, 3.39, 11.763], [1.226, 3.705, 5.679], [9.102, 5.711, 9.602], [9.083, 3.752, 11.582], [8.76, 9.914, 6.612], [3.258, 1.998, 5.623], [0.186, 10.25, 9.885], [5.815, 9.455, 12.908], [6.02, 2.23, 9.882], [9.31, 5.072, 12.552], [10.497, 8.744, 13.755], [2.073, 2.758, 8.547], [0.002, 3.584, 18.415], [3.222, 9.144, 22.79], [4.164, 1.376, 17.038], [4.96, 7.31, 20.929], [1.469, 8.03, 23.076], [8.438, 7.901, 21.043], [2.948, 7.891, 18.708], [2.521, 3.127, 16.942], [7.504, 0.068, 17.643], [3.74, 5.248, 19.12], [10.181, 1.036, 18.607], [1.165, 5.642, 20.314], [10.234, 7.23, 20.371], [4.983, 3.689, 19.297], [3.44, 2.097, 18.994], [10.22, 0.117, 24.178], [8.469, 4.215, 24.604], [4.968, 4.214, 24.612], [10.408, 8.388, 18.778], [8.471, 1.409, 24.553], [1.472, 9.469, 24.602], [5.002, 10.239, 20.513], [1.726, 0.166, 19.973], [8.171, 10.494, 20.353], [10.219, 9.145, 22.789], [8.468, 9.467, 24.604], [4.969, 6.657, 24.555], [3.221, 5.364, 24.18], [10.217, 1.367, 22.594], [3.222, 0.114, 24.181], [1.466, 6.659, 24.547], [6.494, 4.784, 19.804], [1.466, 1.41, 24.551], [9.87, 0.838, 20.553], [6.581, 9.829, 19.36], [5.691, 2.455, 17.867], [6.72, 0.115, 24.181], [3.222, 3.895, 22.79], [8.468, 2.779, 23.078], [4.792, 2.65, 20.994], [6.716, 3.896, 22.791], [3.221, 1.368, 22.598], [4.97, 9.466, 24.608], [10.288, 4.146, 20.245], [6.714, 6.618, 22.599], [2.234, 0.53, 17.372], [6.717, 9.146, 22.788], [1.539, 8.035, 21.015], [10.219, 6.617, 22.594], [8.468, 8.03, 23.078], [6.718, 5.364, 24.182], [3.067, 6.71, 20.371], [1.218, 2.617, 20.698], [6.316, 9.74, 16.312], [5.362, 0.658, 15.409], [1.606, 9.302, 18.356], [1.472, 4.217, 24.604], [3.221, 6.618, 22.597], [4.973, 1.408, 24.557], [2.886, 9.317, 14.896], [8.471, 6.656, 24.548], [1.4, 2.104, 18.516], [6.891, 6.607, 20.418], [10.221, 3.893, 22.789], [4.97, 8.028, 23.08], [1.471, 2.779, 23.077], [10.22, 5.365, 24.178], [8.967, 5.655, 20.025], [3.543, 0.945, 20.638], [4.963, 10.108, 17.784], [4.969, 2.778, 23.081], [6.718, 1.37, 22.597], [8.84, 6.275, 12.23], [5.471, 7.834, 15.895], [7.033, 5.009, 16.434], [2.632, 7.157, 15.433], [6.712, 7.928, 18.925], [8.738, 7.136, 13.055], [3.299, 2.142, 15.18], [4.046, 6.552, 17.137], [3.803, 0.476, 13.784], [2.287, 2.882, 15.639], [7.859, 4.149, 16.746], [8.175, 2.326, 18.05], [5.836, 5.13, 16.794], [1.325, 3.244, 15.013], [1.29, 8.652, 16.352], [8.907, 2.624, 20.736], [2.312, 8.379, 15.512], [7.523, 5.98, 15.56], [9.857, 7.656, 15.405], [7.724, 8.535, 15.215]]}, "structure_after_r2SCAN": {"cell_angstrom": [10.5, 10.5, 30.0], "elements": "O Si O Si O O O Si O O Si Si O O Si Si O Si O Si O O O O O O Si O O Si Si O Si O O O O O O O O O Si O Si Si Si Si O O O O O O O O Si Si O O O O Si Si O O Si O O O O Si O O Hf O Hf O O O O O O O Hf Hf O Hf O O O O O O O O O O O Hf O Hf O O O Hf Hf O Hf O Hf O O O O Hf O O O O O Hf Hf Hf O Hf O Hf O O O O O Hf Hf O Hf Hf Hf O Hf O Hf O C O C O O O O Ca Ca C O Ca O O O O C O Ca O", "tags": "10011010111001110001011000111001110010000001100101111000100010110011111012112111111111122212211122222221211122212221212122211111222121122221112211111111111111111111", "positions_angstrom": [[6.14, 1.32, 12.457], [8.084, 5.656, 6.816], [2.458, 1.23, 8.012], [0.948, 1.623, 12.002], [4.058, 6.144, 10.145], [4.621, 7.228, 5.721], [2.581, 3.254, 10.005], [8.967, 0.831, 7.4], [3.831, 7.641, 12.229], [5.979, 7.984, 10.723], [3.152, 3.496, 11.511], [7.81, 8.662, 7.018], [7.625, 8.585, 8.651], [9.415, 4.186, 10.086], [3.08, 6.447, 11.421], [6.6, 9.164, 9.774], [8.011, 5.58, 8.444], [2.859, 3.557, 5.983], [8.404, 7.239, 6.489], [6.034, 6.788, 14.992], [5.014, 1.647, 7.459], [8.482, 6.443, 10.962], [0.632, 0.451, 13.049], [6.356, 9.006, 6.386], [0.539, 3.223, 8.181], [4.599, 8.04, 8.184], [6.116, 2.589, 11.447], [10.155, 2.598, 11.996], [5.915, 6.781, 13.34], [5.016, 5.669, 6.135], [3.93, 6.607, 8.611], [7.33, 10.142, 10.84], [1.224, 7.396, 9.418], [2.787, 4.985, 12.066], [9.648, 1.973, 6.452], [4.716, 5.544, 7.713], [1.109, 0.95, 10.504], [10.43, 6.488, 9.168], [6.643, 5.344, 6.051], [5.637, 10.237, 8.974], [2.336, 6.854, 8.368], [2.965, 3.714, 7.594], [6.07, 1.26, 8.606], [7.521, 3.349, 11.71], [5.445, 7.898, 12.277], [10.417, 3.417, 6.662], [4.815, 8.59, 6.655], [9.918, 9.828, 12.815], [9.85, 0.458, 8.695], [9.887, 9.657, 11.163], [8.398, 10.461, 13.162], [2.41, 2.278, 12.308], [1.694, 7.093, 10.931], [3.967, 4.629, 5.388], [7.546, 1.38, 7.958], [0.984, 8.976, 9.26], [6.987, 10.433, 12.4], [3.644, 0.997, 6.87], [3.87, 9.921, 6.44], [9.304, 4.615, 6.431], [4.751, 3.39, 11.74], [1.226, 3.705, 5.679], [9.11, 5.694, 9.613], [9.09, 3.694, 11.584], [8.76, 9.914, 6.612], [3.258, 1.998, 5.623], [0.18, 10.247, 9.887], [5.804, 9.378, 12.878], [6.011, 2.213, 9.887], [9.331, 5.021, 12.54], [10.263, 8.579, 13.653], [2.073, 2.758, 8.547], [-0.22, 3.871, 18.06], [2.784, 9.389, 22.553], [3.94, 1.029, 17.072], [4.534, 7.524, 20.652], [1.032, 8.275, 22.839], [7.816, 8.212, 20.72], [2.364, 7.8, 18.365], [2.25, 3.33, 16.617], [6.972, -0.27, 17.813], [3.211, 5.236, 19.012], [9.908, 1.215, 18.344], [0.671, 5.858, 20.12], [9.758, 7.441, 20.199], [4.594, 3.742, 18.987], [3.054, 2.17, 18.788], [9.783, 0.362, 23.941], [8.031, 4.46, 24.368], [4.53, 4.459, 24.375], [9.919, 8.622, 18.653], [8.034, 1.654, 24.316], [1.034, 9.714, 24.365], [4.786, 10.457, 20.566], [1.351, 0.295, 19.896], [7.982, 10.798, 20.23], [9.782, 9.389, 22.552], [8.031, 9.711, 24.367], [4.532, 6.902, 24.318], [2.784, 5.609, 23.944], [9.779, 1.612, 22.357], [2.784, 0.358, 23.944], [1.029, 6.903, 24.31], [6.041, 4.795, 19.711], [1.028, 1.655, 24.314], [9.734, 1.099, 20.345], [6.438, 9.677, 19.692], [5.385, 2.142, 17.896], [6.282, 0.36, 23.944], [2.785, 4.14, 22.553], [8.03, 3.024, 22.842], [4.354, 2.82, 20.772], [6.278, 4.14, 22.554], [2.784, 1.612, 22.362], [4.533, 9.71, 24.371], [9.842, 4.342, 19.863], [6.277, 6.863, 22.362], [1.879, 0.589, 17.236], [6.28, 9.391, 22.552], [1.115, 8.234, 20.758], [9.782, 6.862, 22.357], [8.031, 8.275, 22.841], [6.281, 5.608, 23.946], [2.625, 6.826, 20.122], [0.752, 2.811, 20.391], [5.721, 8.975, 16.846], [4.985, -0.074, 15.627], [1.181, 9.425, 18.284], [1.035, 4.461, 24.367], [2.783, 6.863, 22.36], [4.536, 1.653, 24.32], [2.536, 8.913, 14.963], [8.033, 6.9, 24.311], [1.086, 2.332, 18.194], [6.411, 6.62, 20.18], [9.783, 4.138, 22.552], [4.532, 8.272, 22.842], [1.034, 3.024, 22.84], [9.783, 5.609, 23.94], [8.489, 5.881, 19.822], [3.242, 1.069, 20.469], [4.36, 9.848, 18.077], [4.531, 3.022, 22.844], [6.281, 1.614, 22.36], [8.737, 6.18, 12.258], [4.727, 7.265, 15.811], [6.211, 4.545, 16.452], [1.377, 6.94, 15.391], [6.243, 7.854, 18.579], [8.433, 6.958, 13.122], [3.172, 1.911, 15.167], [3.0, 6.003, 16.809], [3.525, 0.04, 13.953], [2.18, 2.785, 15.394], [7.164, 3.884, 16.852], [7.653, 1.931, 18.022], [5.049, 4.638, 16.967], [1.295, 3.067, 14.617], [0.659, 8.867, 16.284], [8.562, 2.84, 20.432], [1.559, 8.252, 15.502], [6.4, 5.217, 15.298], [9.474, 7.526, 15.341], [7.149, 7.831, 15.548]]}, "run_times": ["melt and quench of 2 cells with the learned potential PET-MAD, 64 runs (164 atoms): 2,156 to 4,932 s each on 4 vCPUs (AMD EPYC, Intel Xeon).", "r²SCAN relaxation, 125 runs (164 atoms): 141 to 1,114 s each on 16 vCPUs (AMD EPYC, Intel Xeon).", "HSE06 single point, 4 runs (164 atoms): 451 to 696 s each on 16 vCPUs (AMD EPYC)."]}